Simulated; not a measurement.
{"formula": "RhRuO4", "space_group": "Cmmm", "property": "optical response and colour of a metal", "method": {"name": "r²SCAN", "program": "dft", "known_error": "In our tests on 21 metals, its reflectance near 633 nm missed the measured one by 4 percentage points in the median, but by 19 to 28 in copper, TiN and AuAl₂, and in an earlier test by 38 in VN."}, "notes": ["The spectrum is that of independent particles, without local fields or spin–orbit coupling. The free electrons' damping isn't calculated, but taken as 0.1 eV. The transitions between bands are smeared by 0.1 eV, and their lifetimes, which would smooth peaks and dips, are left out.", "A reflectance is a flat surface's at normal incidence, and the colour is that of its mirror reflection in daylight. They and ε are means over polarisations. The film is free-standing and has that mean ε, and the sunlight is AM1.5G. The sphere is far smaller than the wavelength, and a value for a range is a mean over photon energy. The dip is the lowest clear local minimum from 390 to 750 nm, and its place is only rough.", "These are the figures of the magnetic order that is given, and can change much with that order. The plasma energy and colour can be far off if the moments are false.", "The lowest plasmon is taken as the first energy at which ε₁ rises through zero with an ε₂ under 2, or under 5 if that zero is sharp. The strongest peak of energy loss can lie far higher. Over 8 eV ε₁ often grazes zero, so the plasmon can be many eV wide, and another zero could have counted. Its energy hasn't been tested against measurement.", "The remaining notes are on the crystal's structure and ground state.", "Without a U, r²SCAN can turn an insulating oxide or halide with moments into a metal.", "r²SCAN can give a metal moments that are too large, or that the real one lacks, and can choose the wrong order."], "caution": "The crystal's structure or ground state is in some doubt; see the notes after the results.", "values": {"unscreened_plasma_energy_of_free_electrons_eV": 1.91, "least_unscreened_plasma_energy_over_polarisations_eV": 1.16, "polarisation_of_plasmon_and_onset": "along a", "lowest_plasmon_eV": 8.68, "interband_onset_eV": null, "reflectance_percent": {"450 nm": 34, "550 nm": 26, "633 nm": 38, "650 nm": 41}, "permittivity_at_633_nm": {"ε1": 0.4, "ε2": 6.8}, "dip_in_reflectance": {"wavelength_nm": 540, "reflectance_percent": 26}, "interband_ε2": {"0.5 eV": 34, "0.75 eV": 32, "1 eV": 23, "1.25 eV": 17, "1.5 eV": 14, "2 eV": 6.1, "3 eV": 9.1, "5 eV": 5.6}, "colour_CIELAB": {"L*": 61, "a*": 13, "b*": -5, "C*": 14}, "sunlight_absorbed_by_an_opaque_piece_percent": 57, "daylight_through_a_10_nm_film_percent": 57, "width_of_hyperbolic_range_eV": 0.0, "absorption_of_a_small_sphere_in_water_um2_per_um3": {"400 to 700 nm": 16, "700 to 1350 nm": 8.4}, "mean_interband_ε2_from_800_to_2500_nm": 24}, "structure": {"cell": {"a": 6.305, "b": 6.386, "c": 3.1}, "sites": [["Rh", "2a", 0, 0, 0], ["Ru", "2c", 0.5, 0, 0.5], ["O", "4h", 0.1979, 0, 0.5], ["O", "4i", 0, 0.3099, 0]], "relaxed_in": "r²SCAN", "starting_structure": "a calculated one from the Open Quantum Materials Database"}, "ground_state": {"method": "r²SCAN", "program": "dft", "energy_above_hull_meV_per_atom": 0, "magnetic_order": "antiferromagnetic"}, "notes_on_the_results": {"notes": ["The free electrons' plasma energy is 1.91 eV (2.8 along a, 1.2 along b and 1.4 along c). The plasmon is given for light polarised along a, where the crystal conducts best. That polarisation's ε₁ first rises through zero at 0.51 eV, but with an ε₂ of 34 that is too damped to count as a plasmon. The lowest zero that is sharp, or has little loss, is the plasmon at 8.68 eV.", "Up to 8 eV, the mean ε₂ of the transitions between bands has local peaks of 41 at 0.6 eV, 9.8 at 2.9 eV and 8.6 at 6.0 eV. For light polarised along a, the ε₂ of the transitions between bands is already over 1 at 0.3 eV, the lowest energy that is looked at, so no onset is given. A clear window, in which it stays under 1 just above the plasmon, is looked for only where the plasmon lies under 5 eV.", "At 633 nm, by axis, ε is −1.5 + 6.9i along a, 5.2 + 5.9i along b and −2.4 + 7.7i along c. Depending on the polarisation, it reflects 42% along a, 27% along b and 46% along c, a contrast of 19 points.", "Between 0.5 and 5 eV, a small sphere of it in water absorbs with its most prominent peak at 3.88 eV, where its cross-section for each volume is 45 μm² per μm³ and ε is −0.10 + 4.0i for the polarisation that absorbs most. The sphere's plasmon needs ε₁ near −3.5 and a small ε₂.", "From 3.09 eV to 4.31 eV, ε₁ is negative for one polarisation and positive for another, and that is the widest of several such stretches. But to count as hyperbolic it has to be larger in size than ε₂ in both, and no such range is 0.05 eV wide. Within that stretch it comes nearest at 3.92 eV, where ε is −1.8 + 7.9i along a, 0.33 + 3.8i along b and 3.7 + 6.4i along c.", "The remaining notes are on the crystal's structure and ground state.", "The ground state leaves out spin–orbit coupling, which is strong on Ru, and can change or remove the moments, and with them the order and any gap."]}, "run_times": {"this_property": ["r²SCAN single point with independent-particle optics (12 atoms, 720 k-points, 63 empty bands, spin-polarised): 71 min on 16 vCPUs (AMD EPYC)."]}}